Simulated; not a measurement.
{"formula": "Ca3VN3", "space_group": "Cmcm", "property": "point defect", "of": {"defect": "S on N's site", "site": ["N", "8g", 0.1928, 0.6241, 0.25]}, "method": {"name": "HSE06 supercell at one k-point, with the atoms held where r²SCAN left them after a search in PBEsol, and corrected for its size", "program": "VASP 6.6.1, with our DFT code for the band gap and the permittivities, and pydefect 0.10.1 for the correction", "known_error": "Twenty donors' levels were 0.13 eV from measured ones on average, but the eight deeper than 0.1 eV were 0.3 off and the worst 1.2."}, "notes": ["Only the nearest neighbours are listed, so longer bonds may be left out."], "structure": {"cell": {"a": 8.49, "b": 10.329, "c": 5.053}, "sites": [["Ca", "4c", 0, 0.1083, 0.25], ["Ca", "8g", 0.2138, 0.3848, 0.25], ["V", "4c", 0, 0.6973, 0.25], ["N", "4c", 0, 0.8728, 0.25], ["N", "8g", 0.1928, 0.6241, 0.25]], "relaxed_in": "r²SCAN", "starting_structure": "a measured one from the Crystallography Open Database"}, "values": {"host_band_gap_eV": 1.88, "stable_charges": [1, 0], "transition_levels": [{"charges": "+1/0", "above_valence_band_eV": 1.01, "below_conduction_band_eV": 0.88}]}, "ground_state": {"method": "r²SCAN", "program": "our DFT code", "energy_above_hull_meV_per_atom": 0, "magnetic_order": "none"}, "notes_on_the_results": {"notes": ["Charges from +1 to −1 were calculated, in a supercell of 56 atoms whose images lie 9.9 Å apart. There, at one mean-value k-point, away from Γ, VASP relaxed ten defect structures with PBEsol, and then, with r²SCAN, the best at each charge that the defect held. A relaxation stops, often at its first step in the second functional, once it is predicted to gain under 4 meV more in the first or 8 meV in the second, and that gain is counted. One that runs out of steps may have up to 50 meV left. The size correction (after Kumagai and Oba) uses a static permittivity of 14 to 20 by axis. Of two sites it is on the one that is lowest at a charge of +1, by 0.99 eV in PBEsol. Its other charges were started only there, and on another site its levels may differ.", "VASP then ran HSE06 on three of the defect's structures and on the perfect cell, with the atoms held. Those are the states that were stable in r²SCAN or might become so, and the hybrid hasn't tested any other charge. The valence-band top is the perfect cell's highest level, moved by r²SCAN's step from its k-point to the true top, and the gap of 1.9 eV is HSE06's by our DFT code.", "As the Fermi level rises through the gap, the defect's charge goes from +1 to 0. (+1/0) lies 1.01 eV above the valence-band top and 0.88 eV below the conduction-band bottom. No negative state was found to be stable in the gap (though the crossing (0/−1) lies only 0.35 eV inside the conduction band).", "Counting from the valence-band top, the study from r²SCAN's energies, in the same gap, has (+1/0) at 1.00 eV.", "At a charge of +1, it has 1 V at 2.19 Å, where N had 1 V at 1.80 Å. At a charge of 0, with one unpaired electron and 82% of the atoms' spin on one V, it has 1 V at 2.26 Å and 4 Ca at 2.65 Å, where N had 1 V at 1.80 Å and 4 Ca at 2.48 to 2.61 Å.", "The remaining notes are on the crystal's structure and ground state.", "At its size, the gap in r²SCAN is typically 20 to 40% too narrow, by our tests, and can be under half the real one."]}, "run_times": {"this_property": ["Our DFT code, r²SCAN single point (14 atoms, 48 k-points): 7 s on 4 vCPUs (AMD EPYC).", "Our DFT code, HSE06 single point with band energies (14 atoms, 64 k-points, bands at 2 k-points): 77 s on 16 vCPUs (AMD EPYC).", "Our DFT code, r²SCAN single point with band energies (14 atoms, 90 k-points, bands at 4 k-points): 14 s on 4 vCPUs (AMD EPYC).", "Our DFT code, r²SCAN DFPT Γ-point phonons, permittivity and Born charges with their ground state (14 atoms, 90 k-points, 432-point k-mesh for the density and further k-points of its own for the field's response): 1.8 min on 16 vCPUs (AMD EPYC).", "pydefect, finite-size charge corrections, 12 runs: 2 to 3 s each on 4 vCPUs, summing to 26 s.", "Its runs, timed or not, include those on the perfect crystal, and the semilocal search for the defect's structures."]}}